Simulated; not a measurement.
{"formula": "YIn3", "space_group": "Pm-3m", "property": "surface energy and work function", "of": {"face": "(1 1 0)", "terminations": ["YIn, with 2 In at 1.63 Å beneath it as cut", "2 In, with YIn at 1.63 Å beneath it as cut"]}, "method": {"name": "r²SCAN on a slab", "program": "dft", "known_error": "In our r²SCAN tests, work functions were 0.2 eV too low on average and up to 0.7 (37 faces of 16 crystals), and five elements' mean surface energies within 21% of measurement; compounds' are untested."}, "notes": ["The surface stress is rough: in our test on one face of a metal, it went from 0.8 to 1.9 N/m with the mesh and the thickness.", "The cut breaks 19.9 In–In (3.26 Å) and 19.9 Y–In (3.26 Å) bonds per nm², for the two new faces together.", "The slab's two sides differ, so its energy and stress are their means, and any pair of numbers is in the order of the terminations.", "The slab is bare and stoichiometric. A learned potential (PET-OMat) chose its cut and starting positions, from which r²SCAN relaxed it, with its middle held. A reconstruction may have been missed, and no other thickness was tried."], "caution": "The crystal's structure or ground state is in some doubt; see the notes after the results.", "values": {"mean_surface_energy_J_per_m2": 0.89, "work_function_eV": [3.48, 4.05], "mean_tensile_surface_stress_averaged_over_directions_N_per_m": 1.3, "outer_atoms_move_out_from_slab_middle_A": [{"Y": -0.19, "In": 0.12}, {"In": 0.02}]}, "structure": {"cell": {"a": 4.614}, "sites": [["Y", "1a", 0, 0, 0], ["In", "3c", 0, 0.5, 0.5]], "relaxed_in": "r²SCAN", "starting_structure": "a measured one from the Crystallography Open Database", "slab": {"atoms": 20, "thickness_A": 16.3, "surface_cell": {"a": 4.61, "b": 6.52, "gamma": 90.0}}}, "ground_state": {"method": "r²SCAN", "program": "dft", "energy_above_hull_meV_per_atom": 0, "magnetic_order": "none"}, "notes_on_the_results": {"notes": ["Another cut of this face gives 0.85 J/m².", "Another cut of this face gives 0.89 J/m².", "The remaining notes are on the crystal's structure and ground state.", "Learned potentials relaxed some other structures of this formula and put them higher, and DFT didn't calculate them, so one may still be lower."]}, "run_times": {"this_property": ["The learned potential PET-OMat, first guess at the structure, which DFT may not use (4 atoms): 7 s on 4 vCPUs (AMD EPYC).", "The learned potential PET-OMat, screening and relaxations of candidate slabs, 3 runs (at most 112 atoms): from 23 s (1 face) to 76 s (9 faces) on 16 vCPUs (AMD EPYC), summing to 2.1 min.", "r²SCAN relaxation in a fixed cell, 5 runs (cell with vacuum): from 15 s (24 atoms, 36 k-points, 5 steps) to 92 s (20 atoms, 48 k-points, 5 steps) on 16 vCPUs, summing to 4.0 min.", "r²SCAN single point, 4 runs (cell with vacuum): from 13 s (24 atoms, 81 k-points) to 93 s (40 atoms, 54 k-points) on 16 vCPUs, summing to 3.1 min.", "r²SCAN single point, 5 runs: from 16 s (4 atoms, 2,160 k-points) to 39 s (8 atoms, 1,080 k-points) on 4 vCPUs (AMD EPYC), summing to 2.0 min.", "Together these used 2.6 vCPU-hours.", "These runs were for 5 cuts of its faces together."]}}